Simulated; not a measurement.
{"formula": "AgBi2Se3Cl", "space_group": "P2_1/m", "property": "relaxed structure and formation energy", "method": {"name": "r²SCAN+rVV10", "program": "dft", "known_error": "On compounds with a large volume per atom in our tests, it missed measured formation enthalpies by 0.06 eV per atom and volumes by 1.7% on average. Its competing phases and elements may have used any of our builds. Put on one zero, their energies agreed within 0.13 meV per atom in nine of ten, but about one magnetic run in fifty ended in another state."}, "notes": ["A learned potential took the relaxation's first steps, and DFT finished it. No distortion of lower symmetry was looked for, except any that an order of spins or orbitals brings, so the crystal may be unstable against one.", "The values with spin–orbit coupling rest on a further run, with no atom moved. All the others leave it out. In our tests on four compounds of Pb, formation energies lay 0.12 eV per atom below measured enthalpies on average without the coupling, and 0.03 below with it.", "The hull is built from a list of measured and predicted phases of these elements, in the same method. Most of those were relaxed by a learned potential and then loosely by DFT, which in a few left the potential's cell as it was.", "In our tests the cohesive energies of 22 transition metals missed by 0.4 eV per atom on average, and a compound carries its elements' errors in proportion.", "Without spin–orbit coupling, which lowers free atoms of Tl, Pb, Bi and Po, the cohesive energy is too high.", "A label such as Bi1 counts that element's sites, in the structure's order.", "The formation energy is relative to fcc Ag, rhombohedral Bi, trigonal Se and Cl₂ molecules.", "Our list of phases has no other structure of this formula, so none was compared.", "r²SCAN+rVV10 puts Cu's and Ag's filled d levels too high, so such a compound's gap is typically 0.6 to 1.1 eV too narrow, and can close.", "With spin–orbit coupling a gap in r²SCAN+rVV10 is usually too narrow, so it needn't be nearer the real one than the gap without."], "structure": {"cell": {"a": 8.025, "b": 4.105, "c": 11.145, "beta": 104.13}, "sites": [["Ag", "2e", 0.0488, 0.25, 0.4136], ["Bi", "2e", 0.1912, 0.25, 0.9329], ["Bi", "2e", 0.5334, 0.25, 0.3425], ["Se", "2e", 0.0458, 0.25, 0.151], ["Se", "2e", 0.2024, 0.25, 0.6649], ["Se", "2e", 0.69, 0.25, 0.5884], ["Cl", "2e", 0.5948, 0.25, 0.9021]], "relaxed_in": "r²SCAN+rVV10", "before_relaxation": {"source": "a measured one from the Crystallography Open Database", "space_group": "P2_1/m", "cell": {"a": 7.974, "b": 4.107, "c": 11.135, "beta": 104.17}, "sites": [["Ag", "2e", 0.0471, 0.25, 0.4137], ["Bi", "2e", 0.1892, 0.25, 0.9326], ["Bi", "2e", 0.5302, 0.25, 0.3434], ["Se", "2e", 0.0473, 0.25, 0.1522], ["Se", "2e", 0.2016, 0.25, 0.6638], ["Se", "2e", 0.6932, 0.25, 0.587], ["Cl", "2e", 0.5955, 0.25, 0.8998]]}}, "values": {"formation_energy_eV_per_atom": -0.544, "energy_above_hull_meV_per_atom": 0, "cohesive_energy_eV_per_atom": 3.07, "band_gap_eV": 0.72, "gap_is_direct": false, "least_direct_gap_eV": 1.29, "density_g_per_cm3": 7.45, "volume_Å3_per_atom": 25.43, "magnetic_order": "none", "formation_energy_with_spin_orbit_eV_per_atom": -0.469, "band_gap_with_spin_orbit_eV": 0.49, "least_direct_gap_with_spin_orbit_eV": 0.73, "dimensions_of_bonding": 3, "is_polar": false, "nearest_neighbours_Å": {"Bi–Se": 2.72, "Ag–Se": 2.77, "Bi–Cl": 3.0}, "neighbours": {"Ag": "6 Se at 2.77 to 2.94 Å and 2 Ag at 3.05 Å [AgSe₆ octahedron, angles 80 to 115°]", "Bi1": "4 Se (2 at 2.80, 1 at 2.94 and 1 at 3.01 Å) and 3 Cl (2 at 3.00 and 1 at 3.34 Å)", "Bi2": "5 Se (1 at 2.72, 2 at 2.95 and 2 at 2.97 Å) and 2 Cl at 3.37 Å", "Se1": "3 Bi (2 at 2.80 and 1 at 2.94 Å) and 1 Ag at 2.92 Å", "Se2": "3 Ag (1 at 2.77 and 2 at 2.86 Å) and 3 Bi (2 at 2.97 and 1 at 3.01 Å)", "Se3": "3 Bi (1 at 2.72 and 2 at 2.95 Å) and 2 Ag at 2.94 Å", "Cl": "5 Bi (2 at 3.00, 1 at 3.34 and 2 at 3.37 Å)"}, "lowest_mixture_of_other_formulas": [{"formula": "AgBiSe2", "space_group": "R-3m", "share_of_atoms": 0.571, "formation_energy_eV_per_atom": -0.33, "structure_is_from": "the Materials Project"}, {"formula": "BiSeCl", "space_group": "Pnma", "share_of_atoms": 0.429, "formation_energy_eV_per_atom": -0.82, "structure_is_from": "the Materials Project"}], "energy_above_that_mixture_meV_per_atom": -4}, "measured": ["Measured at an unlisted temperature: a = 7.974 Å, b = 4.107 Å, c = 11.135 Å and β = 104.17° (Ruck, Zeitschrift für anorganische und allgemeine Chemie, 2002; COD 1509147). The relaxed volume is 0.7% larger. In the measured cell, the relaxed fractional coordinates put every atom within 0.04 Å of its measured place.", "Measured: volume 25.25 Å³/atom (diffraction)."], "notes_on_the_results": {"notes": ["Through its 6 Se, Ag shares edges with 4 Ag and 6 Bi, and corners with 6 Bi. Through its 4 Se and 3 Cl, Bi1 shares edges with 2 Ag and 9 Bi, and corners with 2 Ag and 2 Bi. Through its 5 Se and 2 Cl, Bi2 shares faces with 2 Bi, edges with 4 Ag and 5 Bi, and corners with 4 Ag and 2 Bi.", "The relaxed crystal is itself among the listed phases, one from the Materials Project, and the Materials Project or the COD lists a sample in its space group.", "No moments survive from a start with parallel spins.", "The band gap is indirect, from a point near k = (0.5, 0.18, 0) to the zone-boundary point k = (0.5, 0, −0.5). The least direct gap lies at Γ. Here k is in the reciprocal axes of the conventional cell."]}, "run_times": {"relaxation_and_ground_state": ["r²SCAN+rVV10 single point, 2 runs (14 atoms): 16 s (36 k-points) and 28 s (30 k-points, spin-polarised) on 4 vCPUs (AMD EPYC).", "r²SCAN+rVV10 relaxation, 2 runs (14 atoms): 15 s (30 k-points, 8 steps) and 17 s (120 k-points, 4 steps) on 16 vCPUs (AMD EPYC).", "r²SCAN+rVV10 single point with band energies, 5 runs (14 atoms, 70 k-points): from 9 s (bands at 5 k-points) to 22 s (bands at 134 k-points) on 16 vCPUs (AMD EPYC), summing to 67 s.", "r²SCAN+rVV10+SOC single point with band energies, 2 runs (14 atoms, 36 k-points): 22 s (bands at 14 k-points) and 24 s (with a search for the band edges over many further k-points) on 16 vCPUs (AMD EPYC).", "Together these used 42 vCPU-minutes."]}}